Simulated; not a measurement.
{"formula": "VP3O9", "space_group": "Cc", "property": "relaxed structure and formation energy", "method": {"name": "r²SCAN+U (U = 1 eV on V)", "program": "dft", "known_error": "On oxides and halides with a U in our tests, it missed measured formation enthalpies by 0.03 eV per atom and volumes by 1% on average. Its competing phases and elements may have used any of our builds. Put on one zero, their energies agreed within 0.13 meV per atom in nine of ten, but about one magnetic run in fifty ended in another state."}, "notes": ["The hull is built from a list of measured and predicted phases of these elements, in the same method. Most of those were relaxed by a learned potential and then loosely by DFT, which in a few left the potential's cell as it was.", "The energies of the metals with a U, and of O₂, F₂ and Cl₂, each have a shift that is fitted to measured formation enthalpies.", "A label such as P1 counts that element's sites, in the structure's order.", "A crystal with this formula and space group has been made, but this one began from another, predicted structure, and needn't have the same arrangement of atoms.", "The formation energy is relative to V's fitted energy, black P (measured enthalpies usually start from red P or else from white P, which lies higher) and O₂'s fitted energy.", "The relaxed crystal is itself among the listed phases, one from the Materials Project.", "In our tests on oxides, the gap in r²SCAN with a U missed measured ones by 0.5 eV on average, and was about as often too wide as too narrow.", "r²SCAN+U can choose the wrong magnetic order, or give one to a crystal that really has none."], "caution": "Some of these results are doubtful; see the notes after them.", "structure": {"cell": {"a": 13.231, "b": 6.462, "c": 9.469, "beta": 126.93}, "sites": [["V", "4a", 0, 0.238, 0], ["P", "4a", 0.1379, 0.102, 0.824], ["P", "4a", 0.2428, 0.4446, 0.7348], ["P", "4a", 0.3607, 0.0849, 0.6757], ["O", "4a", 0.0298, 0.1172, 0.8333], ["O", "4a", 0.1221, 0.0411, 0.1887], ["O", "4a", 0.1528, 0.4101, 0.0911], ["O", "4a", 0.1664, 0.3259, 0.7893], ["O", "4a", 0.2665, 0.0565, 0.0107], ["O", "4a", 0.2736, 0.2766, 0.6431], ["O", "4a", 0.3594, 0.4699, 0.399], ["O", "4a", 0.3957, 0.029, 0.3367], ["O", "4a", 0.4645, 0.1536, 0.6678]], "relaxed_in": "r²SCAN+U (U = 1 eV on V)", "before_relaxation": {"source": "a calculated one from the Open Quantum Materials Database", "space_group": "Cc", "cell": {"a": 13.115, "b": 6.426, "c": 9.351, "beta": 127.42}, "sites": [["V", "4a", 0, 0.2381, 0], ["P", "4a", 0.1371, 0.104, 0.8215], ["P", "4a", 0.2426, 0.4445, 0.7296], ["P", "4a", 0.363, 0.0824, 0.6785], ["O", "4a", 0.0237, 0.1135, 0.8234], ["O", "4a", 0.1289, 0.046, 0.1926], ["O", "4a", 0.1564, 0.4046, 0.0825], ["O", "4a", 0.1579, 0.3289, 0.7743], ["O", "4a", 0.2696, 0.0709, 0.0158], ["O", "4a", 0.2725, 0.2773, 0.6332], ["O", "4a", 0.3606, 0.478, 0.4051], ["O", "4a", 0.3954, 0.0196, 0.3462], ["O", "4a", 0.472, 0.1471, 0.6779]]}}, "values": {"formation_energy_eV_per_atom": -2.464, "energy_above_hull_meV_per_atom": 7, "band_gap_eV": 1.71, "gap_is_direct": true, "least_direct_gap_eV": 1.71, "density_g_per_cm3": 2.95, "volume_Å3_per_atom": 12.45, "magnetic_order": "ferromagnetic", "kind_of_order_is_decided_in_this_method": false, "net_moment_μB_per_formula_unit": 2.0, "dimensions_of_bonding": 3, "is_polar": true, "nearest_neighbours_Å": {"P–O": 1.48, "V–O": 1.99}, "neighbours": {"V": "6 O at 1.99 to 2.03 Å [VO₆ octahedron, angles 84 to 97°]", "P1, P2 and P3": "4 O at 1.48 to 1.59 Å", "O1, O2, O3, O7, O8 and O9": "1 P at 1.48 to 1.49 Å and 1 V at 1.99 to 2.03 Å (P–O–V 136 to 146°)", "O4, O5 and O6": "2 P at 1.58 to 1.59 Å (142 to 154° apart)"}, "lowest_mixture_of_other_formulas": [{"formula": "V2P5O16", "space_group": "P2/c", "share_of_atoms": 0.885, "formation_energy_eV_per_atom": -2.464, "structure_is_from": "the Materials Project"}, {"formula": "P2O5", "space_group": "Pnma", "share_of_atoms": 0.108, "formation_energy_eV_per_atom": -2.224, "structure_is_from": "the Materials Project"}, {"formula": "P", "share_of_atoms": 0.008}], "energy_above_that_mixture_meV_per_atom": -45}, "notes_on_the_results": {"notes": ["DFT reaches this structure both by itself and after a learned potential has taken the relaxation's first steps. No distortion of lower symmetry was looked for, except any that an order of spins or orbitals brings, so the crystal may be unstable against one.", "The lowest orders that were compared lie within 1 meV per magnetic atom of each other, so in this method the crystal would order only below about 10 K, if at all, unless other pairs of spins couple more strongly.", "Through its 6 O, V shares corners with 6 P. Through its 4 O, each P shares corners with 2 V and 2 P (P–O–P 142 to 154°).", "The crystal lies 7 meV per atom above another structure of this formula, a measured one (COD 1530419) in space group Cc too but with its atoms arranged differently. That structure has a formation energy of −2.471 eV per atom and 12.3 Å³ per atom, and is listed with 78 atoms in its primitive cell. On its own mesh of k-points, that structure's gap is 1.6 eV in r²SCAN+U (a full calculation may find another magnetic order, and a gap that differs by about 1 eV).", "The magnetic order is undecided, since the lowest states are too close to rank with confidence.", "The gap depends on the order: in r²SCAN+U and on the same k-points, another state, with opposed spins and no net moment, has a gap that is 0.08 eV wider.", "Occupations of the d shells' natural orbitals, out of 1 for each spin, with U = 1 eV on V: V, majority 0.99 × 2, 0.22, 0.21, 0.12 and minority 0.19 × 2, 0.09, 0.06 × 2.", "The electrons with a U may settle in several states, and this is the lowest that a search found in this cell.", "The band gap is direct, at the zone-boundary point k = (1, 0, 0). Both edges of the gap belong to the majority spin. The valence bands are as high at a point near k = (0.77, 0, −0.75), to within 0.01 eV. Here k is in the reciprocal axes of the conventional cell."]}, "run_times": {"relaxation_and_ground_state": ["The learned potential PET-OMat, first guess at the structure, which DFT may not use (26 atoms): 15 s on 4 vCPUs (AMD EPYC).", "r²SCAN+U single point, 19 runs (spin-polarised): from 12 s (26 atoms, 36 k-points) to 74 s (52 atoms, 72 k-points) on 16 vCPUs (AMD EPYC), summing to 8.0 min.", "r²SCAN+U single point, 6 runs (26 atoms, light settings): from 15 s (24 k-points) to 34 s (30 k-points, spin-polarised) on 4 vCPUs (AMD EPYC), summing to 2.5 min.", "r²SCAN+U search for the lowest filling of the orbitals, 3 runs (26 atoms, 12 k-points, spin-polarised, light settings): 36 to 95 s each on 4 vCPUs (AMD EPYC), summing to 3.5 min.", "r²SCAN+U relaxation, 2 runs (26 atoms, spin-polarised, 7 steps): 25 s (24 k-points) and 39 s (36 k-points) on 16 vCPUs (AMD EPYC).", "r²SCAN+U single point with band energies, 2 runs (26 atoms, 144 k-points, spin-polarised): 46 s (bands at 33 k-points) and 54 s (bands at 78 k-points) on 16 vCPUs (AMD EPYC).", "Together these used 3.3 vCPU-hours."]}}